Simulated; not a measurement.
{"formula": "Nb2Fe3Ir", "space_group": "P6_3/mmc", "property": "Bader charges", "method": {"name": "r²SCAN, with Bader's analysis of the density", "program": "our DFT code", "known_error": "In our tests on over 100 crystals, our DFT code's and VASP's mean charges of an element differed by 0.01 e in the median, and by about 0.3 e at most, in perchlorates, where our DFT code's match a calculation with all the electrons."}, "notes": ["A Bader charge is not an oxidation state: in a salt it's usually smaller, and in an alloy it also counts how the atoms share the space.", "Our own script averages the atoms' charges, and gives any maximum of the density on a bond between two like atoms of a non-metal or metalloid to those atoms.", "Electrons between the atoms, as in an electride, count as an atom's unless the density has a maximum there.", "The values leave out spin–orbit coupling.", "The remaining notes are on the crystal's structure and ground state.", "r²SCAN puts the magnetic metals Cr, Fe and Co too low in energy beside many of their compounds, so one that has been made can seem unstable, most of all where that element is among its competing phases.", "r²SCAN can give a metal moments that are too large, or that the real one lacks, and can choose the wrong order."], "structure": {"cell": {"a": 4.918, "c": 8.184}, "sites": [["Nb", "4f", "1/3", "2/3", 0.0561], ["Fe", "6h", 0.827, 0.654, 0.25], ["Ir", "2a", 0, 0, 0]], "relaxed_in": "r²SCAN", "starting_structure": "a calculated one, made by putting other elements into a structure from the Materials Project or the Crystallography Open Database and relaxing it with the learned potential PET-OMat"}, "values": {"mean_charges_e": {"Nb": 1.02, "Fe": -0.1, "Ir": -1.73}, "mean_basin_volumes_Å3": {"Nb": 14.5, "Fe": 12.2, "Ir": 20.0}}, "ground_state": {"method": "r²SCAN", "program": "our DFT code", "energy_above_hull_meV_per_atom": 54, "magnetic_order": "antiferromagnetic"}, "run_times": {"this_property": ["Our DFT code, r²SCAN single point with Bader charges (12 atoms, 600 k-points, spin-polarised): 47 s on 16 vCPUs (AMD EPYC)."]}}